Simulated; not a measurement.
{"material": "amorphous La₀.₉Sc₀.₁O₁.₅ on GaN", "family": "amorphous insulators on GaN and silicon carbide", "design": {"channel": "GaN", "host": "La", "guest": "Sc", "share": 0.1, "nitrogen": 0}, "what": "one periodic stack of amorphous La₀.₉Sc₀.₁O₁.₅ and GaN(0001), with two interfaces", "formula": "Ga120La36Sc4H18N120O69", "method": "Quenched from the melt with the learned potential PET-MAD, and partly relaxed in r²SCAN with the channel's inner planes held. The barriers use this stack's line-up, HSE06 edges for the channel, and dielectric-dependent PBE0 edges for the vibrating glass. The channel is two mirrored halves, whose backs are capped with hydrogen and face each other across a gap.", "check_against_measurements": {"summary": "Barriers for holes were compared with 18 photoemission values from three groups, mostly of simple oxides on GaN. A change of insulator within one group's values was 0.63 eV off, against 1.03 eV for predicting no change, but among the metal oxides alone it was hardly better than predicting no change. Barriers for electrons failed the same check (1.6 eV off, no better than no change), and oxynitrides, the interface's own dipole and the other properties are unchecked.", "properties": {"barrier for holes": {"bar": "missed, with an error in a change of 0.63 eV, where 0.5 was allowed and predicting no change gives 1.03", "least_change_taken_as_resolved": "0.65 eV"}}, "failed": {"barrier for electrons": "an error in a change of 1.63 eV, against a bar of 0.50 and 1.60 for predicting no change"}}, "known_limit": "Against 12 measured cases on GaN and SiC, ten of this method's conduction edges were within about 0.8 eV, as often high as low. MgO's was about 3 eV too low, and that of an oxide of Al and Ti 1.5 eV too high. So a change in the barrier for electrons between insulators was no better than predicting none.", "caveats": ["By our own rule, a cell is partly crystallised if its cations' strongest Bragg peak is over half a perfect crystal's. Glassy ones have 0.15 to 0.4 of it, and some lie between.", "The hybrid's gaps of these glasses can miss those of real films by about 2 eV either way. Silica's is 9.9 eV against a measured 8.9 (Afanas'ev and Stesmans, 2000), and MgO's barriers on GaN are 2.3 eV for holes and 0.1 for electrons, against a measured 1.2 and 2.8 (Supardan and colleagues, 2019)."], "against_photoemission": "This very pair wasn't compared. In the check's La₂O₃ on GaN, the barrier for holes is 0.97 eV below one group's measured value. This design may miss by another amount.", "quench_ps": 13.8, "partly_crystallised": false, "strongest_bragg_peak_of_the_cations": 0.384, "barriers_ev": {"electrons": 1.405, "holes": 0.431}, "r2scan_gap_at_one_k_point_ev": 2.041, "largest_force_left_ev_angstrom": 0.383, "structure_from_learned_potential": {"lattice_angstrom": [[9.567, 5.524, 0.0], [-9.567, 5.524, 0.0], [0.0, 0.0, 48.893]], "sites_fractional": [["Ga", 0.0191, 0.5055, 0.573], ["Ga", 0.1667, 0.8373, 0.5648], ["Ga", 0.9976, 0.9985, 0.5731], ["Ga", 0.1659, 0.3289, 0.5742], ["Ga", 0.3372, 0.6691, 0.5653], ["Ga", 0.3294, 0.1649, 0.5743], ["Ga", 0.5001, 0.5056, 0.5756], ["Ga", 0.6706, 0.8367, 0.5769], ["Ga", 0.4934, 0.9943, 0.5757], ["Ga", 0.6649, 0.3285, 0.574], ["Ga", 0.8364, 0.6573, 0.576], ["Ga", 0.835, 0.1714, 0.5752], ["N", 0.1727, 0.6736, 0.5581], ["N", 0.3349, 0.0024, 0.5597], ["N", 0.1653, 0.164, 0.5601], ["N", 0.3319, 0.4992, 0.5602], ["N", 0.5051, 0.8348, 0.5607], ["N", 0.4987, 0.3356, 0.562], ["N", 0.6724, 0.6687, 0.5629], ["N", 0.8321, 0.0026, 0.5613], ["N", 0.6613, 0.1599, 0.5615], ["N", 0.8407, 0.4948, 0.5617], ["N", 0.9956, 0.828, 0.5602], ["N", 0.0033, 0.3332, 0.5604], ["Ga", 0.1655, 0.6655, 0.5179], ["Ga", 0.3365, 0.0031, 0.5196], ["Ga", 0.1665, 0.1662, 0.5206], ["Ga", 0.3332, 0.4971, 0.5198], ["Ga", 0.504, 0.8365, 0.5201], ["Ga", 0.5001, 0.334, 0.5215], ["Ga", 0.6675, 0.6674, 0.522], ["Ga", 0.8326, 0.0007, 0.5214], ["Ga", 0.6668, 0.1661, 0.5214], ["Ga", 0.8338, 0.4992, 0.5213], ["Ga", 0.9964, 0.8325, 0.5197], ["Ga", 0.9999, 0.3321, 0.5207], ["N", 0.0, 0.5, 0.5077], ["N", 0.1667, 0.8333, 0.5077], ["N", 0.0, 0.0, 0.5077], ["N", 0.1667, 0.3333, 0.5077], ["N", 0.3333, 0.6667, 0.5077], ["N", 0.3333, 0.1667, 0.5077], ["N", 0.5, 0.5, 0.5077], ["N", 0.6667, 0.8333, 0.5077], ["N", 0.5, 0.0, 0.5077], ["N", 0.6667, 0.3333, 0.5077], ["N", 0.8333, 0.6667, 0.5077], ["N", 0.8333, 0.1667, 0.5077], ["Ga", 0.0, 0.5, 0.4676], ["Ga", 0.1667, 0.8333, 0.4676], ["Ga", 0.0, 0.0, 0.4676], ["Ga", 0.1667, 0.3333, 0.4676], ["Ga", 0.3333, 0.6667, 0.4676], ["Ga", 0.3333, 0.1667, 0.4676], ["Ga", 0.5, 0.5, 0.4676], ["Ga", 0.6667, 0.8333, 0.4676], ["Ga", 0.5, 0.0, 0.4676], ["Ga", 0.6667, 0.3333, 0.4676], ["Ga", 0.8333, 0.6667, 0.4676], ["Ga", 0.8333, 0.1667, 0.4676], ["N", 0.1667, 0.6667, 0.4545], ["N", 0.3333, 1.0, 0.4545], ["N", 0.1667, 0.1667, 0.4545], ["N", 0.3333, 0.5, 0.4545], ["N", 0.5, 0.8333, 0.4545], ["N", 0.5, 0.3333, 0.4545], ["N", 0.6667, 0.6667, 0.4545], ["N", 0.8333, 1.0, 0.4545], ["N", 0.6667, 0.1667, 0.4545], ["N", 0.8333, 0.5, 0.4545], ["N", 0.0, 0.8333, 0.4545], ["N", 1.0, 0.3333, 0.4545], ["Ga", 0.1667, 0.6667, 0.4145], ["Ga", 0.3333, 1.0, 0.4145], ["Ga", 0.1667, 0.1667, 0.4145], ["Ga", 0.3333, 0.5, 0.4145], ["Ga", 0.5, 0.8333, 0.4145], ["Ga", 0.5, 0.3333, 0.4145], ["Ga", 0.6667, 0.6667, 0.4145], ["Ga", 0.8333, 1.0, 0.4145], ["Ga", 0.6667, 0.1667, 0.4145], ["Ga", 0.8333, 0.5, 0.4145], ["Ga", 0.0, 0.8333, 0.4145], ["Ga", 1.0, 0.3333, 0.4145], ["N", 0.0, 0.5, 0.4014], ["N", 0.1667, 0.8333, 0.4014], ["N", 0.0, 0.0, 0.4014], ["N", 0.1667, 0.3333, 0.4014], ["N", 0.3333, 0.6667, 0.4014], ["N", 0.3333, 0.1667, 0.4014], ["N", 0.5, 0.5, 0.4014], ["N", 0.6667, 0.8333, 0.4014], ["N", 0.5, 0.0, 0.4014], ["N", 0.6667, 0.3333, 0.4014], ["N", 0.8333, 0.6667, 0.4014], ["N", 0.8333, 0.1667, 0.4014], ["Ga", 0.0, 0.5, 0.3614], ["Ga", 0.1667, 0.8333, 0.3614], ["Ga", 0.0, 0.0, 0.3614], ["Ga", 0.1667, 0.3333, 0.3614], ["Ga", 0.3333, 0.6667, 0.3614], ["Ga", 0.3333, 0.1667, 0.3614], ["Ga", 0.5, 0.5, 0.3614], ["Ga", 0.6667, 0.8333, 0.3614], ["Ga", 0.5, 0.0, 0.3614], ["Ga", 0.6667, 0.3333, 0.3614], ["Ga", 0.8333, 0.6667, 0.3614], ["Ga", 0.8333, 0.1667, 0.3614], ["N", 0.1667, 0.6667, 0.3483], ["N", 0.3333, 1.0, 0.3483], ["N", 0.1667, 0.1667, 0.3483], ["N", 0.3333, 0.5, 0.3483], ["N", 0.5, 0.8333, 0.3483], ["N", 0.5, 0.3333, 0.3483], ["N", 0.6667, 0.6667, 0.3483], ["N", 0.8333, 1.0, 0.3483], ["N", 0.6667, 0.1667, 0.3483], ["N", 0.8333, 0.5, 0.3483], ["N", 0.0, 0.8333, 0.3483], ["N", 1.0, 0.3333, 0.3483], ["H", 0.3333, 1.0, 0.3274], ["H", 0.1667, 0.1667, 0.3274], ["H", 0.3333, 0.5, 0.3274], ["H", 0.5, 0.8333, 0.3274], ["H", 0.6667, 0.6667, 0.3274], ["H", 0.6667, 0.1667, 0.3274], ["H", 0.8333, 0.5, 0.3274], ["H", 0.0, 0.8333, 0.3274], ["H", 1.0, 0.3333, 0.3274], ["Ga", 0.0022, 0.4956, 0.9989], ["Ga", 0.1518, 0.8213, 0.0001], ["Ga", 0.9967, 0.9984, 0.0118], ["Ga", 0.1699, 0.3318, 0.0001], ["Ga", 0.3319, 0.6672, 0.9964], ["Ga", 0.3255, 0.1552, 0.9973], ["Ga", 0.4994, 0.4988, 0.998], ["Ga", 0.6746, 0.8334, 0.9987], ["Ga", 0.5002, 0.9945, 0.0013], ["Ga", 0.6616, 0.3294, 0.9973], ["Ga", 0.8273, 0.664, 0.0095], ["Ga", 0.8408, 0.1663, 0.9995], ["N", 0.1645, 0.6629, 0.0129], ["N", 0.3263, 0.9904, 0.0122], ["N", 0.1674, 0.1638, 0.014], ["N", 0.335, 0.5017, 0.0119], ["N", 0.5033, 0.8273, 0.012], ["N", 0.4933, 0.326, 0.0111], ["N", 0.6611, 0.6632, 0.0145], ["N", 0.8304, 0.9995, 0.0155], ["N", 0.6703, 0.1675, 0.0119], ["N", 0.8318, 0.4971, 0.0122], ["N", 0.995, 0.8301, 0.0162], ["N", 0.003, 0.3322, 0.0133], ["Ga", 0.1674, 0.6657, 0.0526], ["Ga", 0.3326, 0.9994, 0.0525], ["Ga", 0.1711, 0.1706, 0.0544], ["Ga", 0.3342, 0.5017, 0.0521], ["Ga", 0.4993, 0.8313, 0.0523], ["Ga", 0.4993, 0.3326, 0.0518], ["Ga", 0.6627, 0.6662, 0.0543], ["Ga", 0.8292, 0.0001, 0.055], ["Ga", 0.6673, 0.1671, 0.0524], ["Ga", 0.8333, 0.4961, 0.0536], ["Ga", 0.0017, 0.8322, 0.0563], ["Ga", 0.0006, 0.3331, 0.053], ["N", 0.0, 0.5, 0.0662], ["N", 0.1667, 0.8333, 0.0662], ["N", 0.0, 0.0, 0.0662], ["N", 0.1667, 0.3333, 0.0662], ["N", 0.3333, 0.6667, 0.0662], ["N", 0.3333, 0.1667, 0.0662], ["N", 0.5, 0.5, 0.0662], ["N", 0.6667, 0.8333, 0.0662], ["N", 0.5, 0.0, 0.0662], ["N", 0.6667, 0.3333, 0.0662], ["N", 0.8333, 0.6667, 0.0662], ["N", 0.8333, 0.1667, 0.0662], ["Ga", 0.0, 0.5, 0.1062], ["Ga", 0.1667, 0.8333, 0.1062], ["Ga", 0.0, 0.0, 0.1062], ["Ga", 0.1667, 0.3333, 0.1062], ["Ga", 0.3333, 0.6667, 0.1062], ["Ga", 0.3333, 0.1667, 0.1062], ["Ga", 0.5, 0.5, 0.1062], ["Ga", 0.6667, 0.8333, 0.1062], ["Ga", 0.5, 0.0, 0.1062], ["Ga", 0.6667, 0.3333, 0.1062], ["Ga", 0.8333, 0.6667, 0.1062], ["Ga", 0.8333, 0.1667, 0.1062], ["N", 0.1667, 0.6667, 0.1193], ["N", 0.3333, 1.0, 0.1193], ["N", 0.1667, 0.1667, 0.1193], ["N", 0.3333, 0.5, 0.1193], ["N", 0.5, 0.8333, 0.1193], ["N", 0.5, 0.3333, 0.1193], ["N", 0.6667, 0.6667, 0.1193], ["N", 0.8333, 1.0, 0.1193], ["N", 0.6667, 0.1667, 0.1193], ["N", 0.8333, 0.5, 0.1193], ["N", 0.0, 0.8333, 0.1193], ["N", 1.0, 0.3333, 0.1193], ["Ga", 0.1667, 0.6667, 0.1594], ["Ga", 0.3333, 1.0, 0.1594], ["Ga", 0.1667, 0.1667, 0.1594], ["Ga", 0.3333, 0.5, 0.1594], ["Ga", 0.5, 0.8333, 0.1594], ["Ga", 0.5, 0.3333, 0.1594], ["Ga", 0.6667, 0.6667, 0.1594], ["Ga", 0.8333, 1.0, 0.1594], ["Ga", 0.6667, 0.1667, 0.1594], ["Ga", 0.8333, 0.5, 0.1594], ["Ga", 0.0, 0.8333, 0.1594], ["Ga", 1.0, 0.3333, 0.1594], ["N", 0.0, 0.5, 0.1725], ["N", 0.1667, 0.8333, 0.1725], ["N", 0.0, 0.0, 0.1725], ["N", 0.1667, 0.3333, 0.1725], ["N", 0.3333, 0.6667, 0.1725], ["N", 0.3333, 0.1667, 0.1725], ["N", 0.5, 0.5, 0.1725], ["N", 0.6667, 0.8333, 0.1725], ["N", 0.5, 0.0, 0.1725], ["N", 0.6667, 0.3333, 0.1725], ["N", 0.8333, 0.6667, 0.1725], ["N", 0.8333, 0.1667, 0.1725], ["Ga", 0.0, 0.5, 0.2125], ["Ga", 0.1667, 0.8333, 0.2125], ["Ga", 0.0, 0.0, 0.2125], ["Ga", 0.1667, 0.3333, 0.2125], ["Ga", 0.3333, 0.6667, 0.2125], ["Ga", 0.3333, 0.1667, 0.2125], ["Ga", 0.5, 0.5, 0.2125], ["Ga", 0.6667, 0.8333, 0.2125], ["Ga", 0.5, 0.0, 0.2125], ["Ga", 0.6667, 0.3333, 0.2125], ["Ga", 0.8333, 0.6667, 0.2125], ["Ga", 0.8333, 0.1667, 0.2125], ["N", 0.1667, 0.6667, 0.2256], ["N", 0.3333, 1.0, 0.2256], ["N", 0.1667, 0.1667, 0.2256], ["N", 0.3333, 0.5, 0.2256], ["N", 0.5, 0.8333, 0.2256], ["N", 0.5, 0.3333, 0.2256], ["N", 0.6667, 0.6667, 0.2256], ["N", 0.8333, 1.0, 0.2256], ["N", 0.6667, 0.1667, 0.2256], ["N", 0.8333, 0.5, 0.2256], ["N", 0.0, 0.8333, 0.2256], ["N", 1.0, 0.3333, 0.2256], ["H", 0.3333, 1.0, 0.2464], ["H", 0.1667, 0.1667, 0.2464], ["H", 0.3333, 0.5, 0.2464], ["H", 0.5, 0.8333, 0.2464], ["H", 0.6667, 0.6667, 0.2464], ["H", 0.6667, 0.1667, 0.2464], ["H", 0.8333, 0.5, 0.2464], ["H", 0.0, 0.8333, 0.2464], ["H", 1.0, 0.3333, 0.2464], ["O", 0.1358, 0.4724, 0.7893], ["La", 0.3527, 0.5482, 0.767], ["O", 0.8407, 0.2056, 0.6124], ["La", 0.2833, 0.972, 0.6438], ["O", 0.6287, 0.0173, 0.7043], ["La", 0.8309, 0.7997, 0.6382], ["O", 0.8966, 0.8283, 0.9174], ["O", 0.4678, 0.5776, 0.7261], ["O", 0.1798, 0.3125, 0.9632], ["O", 0.5921, 0.8964, 0.9076], ["O", 0.313, 0.1396, 0.6113], ["O", 0.9893, 0.9733, 0.6096], ["La", 0.6588, 0.7834, 0.8094], ["O", 0.6133, 0.7587, 0.8557], ["O", 0.6707, 0.8556, 0.6144], ["O", 0.1292, 0.9702, 0.7547], ["La", 0.9427, 0.2553, 0.8034], ["La", 0.8817, 0.4297, 0.6303], ["O", 0.2807, 0.5378, 0.8521], ["O", 0.9073, 0.2537, 0.7452], ["O", 0.5319, 0.4909, 0.6737], ["Sc", 0.8632, 0.5825, 0.8157], ["O", 0.0843, 0.7978, 0.9645], ["O", 0.9311, 0.1664, 0.8465], ["O", 0.7266, 0.0248, 0.7982], ["La", 0.0756, 0.9363, 0.8065], ["O", 0.4255, 0.7855, 0.7872], ["O", 0.0584, 0.9165, 0.6619], ["La", 0.3831, 0.7265, 0.884], ["O", 0.5006, 0.1014, 0.6616], ["O", 0.6537, 0.4959, 0.9096], ["O", 0.8287, 0.4055, 0.7958], ["O", 0.8589, 0.0464, 0.6638], ["Sc", 0.1385, 0.1528, 0.7539], ["La", 0.7467, 0.4938, 0.6971], ["Sc", 0.2125, 0.7081, 0.7002], ["O", 0.7517, 0.8443, 0.9649], ["O", 0.7939, 0.2199, 0.8975], ["La", 0.0929, 0.1493, 0.6422], ["O", 0.0264, 0.6638, 0.8413], ["La", 0.1605, 0.459, 0.9358], ["La", 0.6596, 0.0381, 0.6393], ["O", 0.5233, 0.2762, 0.7142], ["O", 0.4714, 0.1382, 0.9131], ["O", 0.6706, 0.3415, 0.9596], ["O", 0.1284, 0.0034, 0.8568], ["La", 0.8627, 0.5816, 0.944], ["O", 0.6096, 0.1667, 0.8515], ["La", 0.2828, 0.8758, 0.7588], ["La", 0.0066, 0.7775, 0.8809], ["La", 0.2859, 0.5409, 0.6358], ["O", 0.3045, 0.6661, 0.9591], ["O", 0.2384, 0.8458, 0.8955], ["La", 0.9953, 0.8843, 0.7081], ["O", 0.0889, 0.1971, 0.9106], ["O", 0.4775, 0.5188, 0.6125], ["O", 0.5006, 0.9879, 0.9642], ["La", 0.9978, 0.0444, 0.9448], ["O", 0.3035, 0.1949, 0.6645], ["O", 0.0073, 0.6489, 0.7065], ["O", 0.7747, 0.881, 0.73], ["O", 0.7551, 0.4816, 0.7425], ["La", 0.5989, 0.7481, 0.6987], ["O", 0.2874, 0.12, 0.9602], ["O", 0.9417, 0.5633, 0.9039], ["O", 0.424, 0.8772, 0.8474], ["O", 0.8488, 0.7555, 0.8071], ["La", 0.9364, 0.2285, 0.6954], ["O", 0.1798, 0.3298, 0.6111], ["La", 0.9807, 0.5145, 0.7553], ["O", 0.9884, 0.4809, 0.9615], ["O", 0.0983, 0.5435, 0.6086], ["La", 0.5262, 0.0349, 0.8105], ["La", 0.6317, 0.7116, 0.9276], ["O", 0.3, 0.9732, 0.8047], ["La", 0.2997, 0.9174, 0.9416], ["O", 0.79, 0.7222, 0.6853], ["La", 0.4909, 0.3421, 0.6361], ["La", 0.4977, 0.51, 0.8534], ["La", 0.4422, 0.331, 0.9302], ["La", 0.5548, 0.319, 0.7605], ["O", 0.8258, 0.3501, 0.6742], ["O", 0.3799, 0.2848, 0.873], ["O", 0.3938, 0.5474, 0.9089], ["La", 0.7381, 0.3835, 0.8794], ["O", 0.5363, 0.5231, 0.9614], ["O", 0.6628, 0.3237, 0.6116], ["O", 0.4495, 0.9521, 0.6118], ["O", 0.7136, 0.511, 0.8446], ["Sc", 0.4932, 0.0855, 0.7016], ["La", 0.341, 0.3456, 0.7012], ["La", 0.1403, 0.2238, 0.867], ["O", 0.8566, 0.6361, 0.6132], ["O", 0.2309, 0.6501, 0.7373], ["La", 0.3733, 0.0645, 0.8701], ["O", 0.1527, 0.3687, 0.67], ["O", 0.3391, 0.7033, 0.671], ["La", 0.6851, 0.1482, 0.9387], ["O", 0.4991, 0.5516, 0.8036], ["O", 0.0889, 0.147, 0.7141], ["O", 0.3325, 0.3111, 0.753], ["O", 0.0608, 0.1346, 0.7914], ["La", 0.2222, 0.6706, 0.8203], ["O", 0.5228, 0.0908, 0.7591], ["La", 0.7166, 0.034, 0.8694], ["O", 0.2967, 0.9163, 0.7069], ["O", 0.0743, 0.7052, 0.7845], ["O", 0.8682, 0.1465, 0.9629], ["La", 0.7133, 0.0314, 0.7487]]}, "structure_after_r2scan": {"lattice_angstrom": [[9.567, 5.524, 0.0], [-9.567, 5.524, 0.0], [0.0, 0.0, 48.893]], "sites_fractional": [["Ga", 0.0188, 0.5055, 0.5725], ["Ga", 0.1676, 0.8369, 0.566], ["Ga", 0.9987, 0.9991, 0.5731], ["Ga", 0.1684, 0.3318, 0.5751], ["Ga", 0.3356, 0.6683, 0.567], ["Ga", 0.3313, 0.1658, 0.5755], ["Ga", 0.5025, 0.5035, 0.5752], ["Ga", 0.6706, 0.8359, 0.5771], ["Ga", 0.496, 0.9951, 0.5757], ["Ga", 0.6668, 0.3295, 0.5745], ["Ga", 0.837, 0.6578, 0.576], ["Ga", 0.8369, 0.1723, 0.5757], ["N", 0.1734, 0.6742, 0.5577], ["N", 0.3357, 0.0026, 0.5602], ["N", 0.1673, 0.1656, 0.5606], ["N", 0.3338, 0.5003, 0.5603], ["N", 0.5046, 0.8335, 0.5608], ["N", 0.5005, 0.3339, 0.5616], ["N", 0.6738, 0.6693, 0.5624], ["N", 0.8327, 0.003, 0.5614], ["N", 0.6637, 0.1613, 0.5615], ["N", 0.8412, 0.4955, 0.5613], ["N", 0.9971, 0.8287, 0.5601], ["N", 0.0046, 0.3331, 0.5603], ["Ga", 0.1662, 0.6661, 0.5182], ["Ga", 0.3363, 0.0032, 0.5202], ["Ga", 0.1671, 0.1668, 0.5212], ["Ga", 0.3332, 0.4977, 0.5203], ["Ga", 0.5033, 0.8356, 0.5206], ["Ga", 0.5002, 0.3335, 0.5217], ["Ga", 0.6678, 0.6676, 0.5222], ["Ga", 0.8325, 0.0009, 0.5217], ["Ga", 0.667, 0.1664, 0.5217], ["Ga", 0.8337, 0.4992, 0.5215], ["Ga", 0.9969, 0.8324, 0.5201], ["Ga", 0.0001, 0.3318, 0.521], ["N", 0.0, 0.5, 0.5077], ["N", 0.1667, 0.8333, 0.5077], ["N", 0.0, 0.0, 0.5077], ["N", 0.1667, 0.3333, 0.5077], ["N", 0.3333, 0.6667, 0.5077], ["N", 0.3333, 0.1667, 0.5077], ["N", 0.5, 0.5, 0.5077], ["N", 0.6667, 0.8333, 0.5077], ["N", 0.5, 0.0, 0.5077], ["N", 0.6667, 0.3333, 0.5077], ["N", 0.8333, 0.6667, 0.5077], ["N", 0.8333, 0.1667, 0.5077], ["Ga", 0.0, 0.5, 0.4676], ["Ga", 0.1667, 0.8333, 0.4676], ["Ga", 0.0, 0.0, 0.4676], ["Ga", 0.1667, 0.3333, 0.4676], ["Ga", 0.3333, 0.6667, 0.4676], ["Ga", 0.3333, 0.1667, 0.4676], ["Ga", 0.5, 0.5, 0.4676], ["Ga", 0.6667, 0.8333, 0.4676], ["Ga", 0.5, 0.0, 0.4676], ["Ga", 0.6667, 0.3333, 0.4676], ["Ga", 0.8333, 0.6667, 0.4676], ["Ga", 0.8333, 0.1667, 0.4676], ["N", 0.1667, 0.6667, 0.4545], ["N", 0.3333, 1.0, 0.4545], ["N", 0.1667, 0.1667, 0.4545], ["N", 0.3333, 0.5, 0.4545], ["N", 0.5, 0.8333, 0.4545], ["N", 0.5, 0.3333, 0.4545], ["N", 0.6667, 0.6667, 0.4545], ["N", 0.8333, 1.0, 0.4545], ["N", 0.6667, 0.1667, 0.4545], ["N", 0.8333, 0.5, 0.4545], ["N", 0.0, 0.8333, 0.4545], ["N", 1.0, 0.3333, 0.4545], ["Ga", 0.1667, 0.6667, 0.4145], ["Ga", 0.3333, 1.0, 0.4145], ["Ga", 0.1667, 0.1667, 0.4145], ["Ga", 0.3333, 0.5, 0.4145], ["Ga", 0.5, 0.8333, 0.4145], ["Ga", 0.5, 0.3333, 0.4145], ["Ga", 0.6667, 0.6667, 0.4145], ["Ga", 0.8333, 1.0, 0.4145], ["Ga", 0.6667, 0.1667, 0.4145], ["Ga", 0.8333, 0.5, 0.4145], ["Ga", 0.0, 0.8333, 0.4145], ["Ga", 1.0, 0.3333, 0.4145], ["N", 0.0, 0.5, 0.4014], ["N", 0.1667, 0.8333, 0.4014], ["N", 0.0, 0.0, 0.4014], ["N", 0.1667, 0.3333, 0.4014], ["N", 0.3333, 0.6667, 0.4014], ["N", 0.3333, 0.1667, 0.4014], ["N", 0.5, 0.5, 0.4014], ["N", 0.6667, 0.8333, 0.4014], ["N", 0.5, 0.0, 0.4014], ["N", 0.6667, 0.3333, 0.4014], ["N", 0.8333, 0.6667, 0.4014], ["N", 0.8333, 0.1667, 0.4014], ["Ga", 0.0, 0.5, 0.3614], ["Ga", 0.1667, 0.8333, 0.3614], ["Ga", 0.0, 0.0, 0.3614], ["Ga", 0.1667, 0.3333, 0.3614], ["Ga", 0.3333, 0.6667, 0.3614], ["Ga", 0.3333, 0.1667, 0.3614], ["Ga", 0.5, 0.5, 0.3614], ["Ga", 0.6667, 0.8333, 0.3614], ["Ga", 0.5, 0.0, 0.3614], ["Ga", 0.6667, 0.3333, 0.3614], ["Ga", 0.8333, 0.6667, 0.3614], ["Ga", 0.8333, 0.1667, 0.3614], ["N", 0.1667, 0.6667, 0.3483], ["N", 0.3333, 1.0, 0.3483], ["N", 0.1667, 0.1667, 0.3483], ["N", 0.3333, 0.5, 0.3483], ["N", 0.5, 0.8333, 0.3483], ["N", 0.5, 0.3333, 0.3483], ["N", 0.6667, 0.6667, 0.3483], ["N", 0.8333, 1.0, 0.3483], ["N", 0.6667, 0.1667, 0.3483], ["N", 0.8333, 0.5, 0.3483], ["N", 0.0, 0.8333, 0.3483], ["N", 1.0, 0.3333, 0.3483], ["H", 0.3333, 1.0, 0.3274], ["H", 0.1667, 0.1667, 0.3274], ["H", 0.3333, 0.5, 0.3274], ["H", 0.5, 0.8333, 0.3274], ["H", 0.6667, 0.6667, 0.3274], ["H", 0.6667, 0.1667, 0.3274], ["H", 0.8333, 0.5, 0.3274], ["H", 0.0, 0.8333, 0.3274], ["H", 1.0, 0.3333, 0.3274], ["Ga", 0.002, 0.4995, 0.9988], ["Ga", 0.1535, 0.8239, 1.0], ["Ga", 0.9911, 0.996, 0.0084], ["Ga", 0.1673, 0.3364, 0.0001], ["Ga", 0.3336, 0.6707, 0.9972], ["Ga", 0.3254, 0.1597, 0.997], ["Ga", 0.4967, 0.5002, 0.9982], ["Ga", 0.6778, 0.8316, 0.0001], ["Ga", 0.5046, 0.9992, 0.0009], ["Ga", 0.6648, 0.3369, 0.9975], ["Ga", 0.8247, 0.6773, 0.0052], ["Ga", 0.8407, 0.167, 0.9994], ["N", 0.1656, 0.6657, 0.0132], ["N", 0.3288, 0.9941, 0.0117], ["N", 0.1629, 0.1639, 0.013], ["N", 0.3331, 0.5034, 0.0125], ["N", 0.5064, 0.8312, 0.0121], ["N", 0.4931, 0.3281, 0.0112], ["N", 0.6554, 0.6598, 0.0159], ["N", 0.8292, 0.0015, 0.0159], ["N", 0.6725, 0.1726, 0.012], ["N", 0.8336, 0.5086, 0.0113], ["N", 0.9966, 0.8334, 0.0158], ["N", 0.0005, 0.3347, 0.0135], ["Ga", 0.1672, 0.666, 0.0526], ["Ga", 0.3328, 0.9996, 0.052], ["Ga", 0.169, 0.1689, 0.0534], ["Ga", 0.3342, 0.5018, 0.0522], ["Ga", 0.5001, 0.8318, 0.0522], ["Ga", 0.4991, 0.333, 0.0516], ["Ga", 0.6637, 0.6654, 0.0546], ["Ga", 0.8305, 0.0004, 0.0549], ["Ga", 0.6679, 0.168, 0.0522], ["Ga", 0.8335, 0.4994, 0.0524], ["Ga", 0.0008, 0.8323, 0.0553], ["Ga", 0.0001, 0.3335, 0.0529], ["N", 0.0, 0.5, 0.0662], ["N", 0.1667, 0.8333, 0.0662], ["N", 0.0, 0.0, 0.0662], ["N", 0.1667, 0.3333, 0.0662], ["N", 0.3333, 0.6667, 0.0662], ["N", 0.3333, 0.1667, 0.0662], ["N", 0.5, 0.5, 0.0662], ["N", 0.6667, 0.8333, 0.0662], ["N", 0.5, 0.0, 0.0662], ["N", 0.6667, 0.3333, 0.0662], ["N", 0.8333, 0.6667, 0.0662], ["N", 0.8333, 0.1667, 0.0662], ["Ga", 0.0, 0.5, 0.1062], ["Ga", 0.1667, 0.8333, 0.1062], ["Ga", 0.0, 0.0, 0.1062], ["Ga", 0.1667, 0.3333, 0.1062], ["Ga", 0.3333, 0.6667, 0.1062], ["Ga", 0.3333, 0.1667, 0.1062], ["Ga", 0.5, 0.5, 0.1062], ["Ga", 0.6667, 0.8333, 0.1062], ["Ga", 0.5, 0.0, 0.1062], ["Ga", 0.6667, 0.3333, 0.1062], ["Ga", 0.8333, 0.6667, 0.1062], ["Ga", 0.8333, 0.1667, 0.1062], ["N", 0.1667, 0.6667, 0.1193], ["N", 0.3333, 1.0, 0.1193], ["N", 0.1667, 0.1667, 0.1193], ["N", 0.3333, 0.5, 0.1193], ["N", 0.5, 0.8333, 0.1193], ["N", 0.5, 0.3333, 0.1193], ["N", 0.6667, 0.6667, 0.1193], ["N", 0.8333, 1.0, 0.1193], ["N", 0.6667, 0.1667, 0.1193], ["N", 0.8333, 0.5, 0.1193], ["N", 0.0, 0.8333, 0.1193], ["N", 1.0, 0.3333, 0.1193], ["Ga", 0.1667, 0.6667, 0.1594], ["Ga", 0.3333, 1.0, 0.1594], ["Ga", 0.1667, 0.1667, 0.1594], ["Ga", 0.3333, 0.5, 0.1594], ["Ga", 0.5, 0.8333, 0.1594], ["Ga", 0.5, 0.3333, 0.1594], ["Ga", 0.6667, 0.6667, 0.1594], ["Ga", 0.8333, 1.0, 0.1594], ["Ga", 0.6667, 0.1667, 0.1594], ["Ga", 0.8333, 0.5, 0.1594], ["Ga", 0.0, 0.8333, 0.1594], ["Ga", 1.0, 0.3333, 0.1594], ["N", 0.0, 0.5, 0.1725], ["N", 0.1667, 0.8333, 0.1725], ["N", 0.0, 0.0, 0.1725], ["N", 0.1667, 0.3333, 0.1725], ["N", 0.3333, 0.6667, 0.1725], ["N", 0.3333, 0.1667, 0.1725], ["N", 0.5, 0.5, 0.1725], ["N", 0.6667, 0.8333, 0.1725], ["N", 0.5, 0.0, 0.1725], ["N", 0.6667, 0.3333, 0.1725], ["N", 0.8333, 0.6667, 0.1725], ["N", 0.8333, 0.1667, 0.1725], ["Ga", 0.0, 0.5, 0.2125], ["Ga", 0.1667, 0.8333, 0.2125], ["Ga", 0.0, 0.0, 0.2125], ["Ga", 0.1667, 0.3333, 0.2125], ["Ga", 0.3333, 0.6667, 0.2125], ["Ga", 0.3333, 0.1667, 0.2125], ["Ga", 0.5, 0.5, 0.2125], ["Ga", 0.6667, 0.8333, 0.2125], ["Ga", 0.5, 0.0, 0.2125], ["Ga", 0.6667, 0.3333, 0.2125], ["Ga", 0.8333, 0.6667, 0.2125], ["Ga", 0.8333, 0.1667, 0.2125], ["N", 0.1667, 0.6667, 0.2256], ["N", 0.3333, 1.0, 0.2256], ["N", 0.1667, 0.1667, 0.2256], ["N", 0.3333, 0.5, 0.2256], ["N", 0.5, 0.8333, 0.2256], ["N", 0.5, 0.3333, 0.2256], ["N", 0.6667, 0.6667, 0.2256], ["N", 0.8333, 1.0, 0.2256], ["N", 0.6667, 0.1667, 0.2256], ["N", 0.8333, 0.5, 0.2256], ["N", 0.0, 0.8333, 0.2256], ["N", 1.0, 0.3333, 0.2256], ["H", 0.3333, 1.0, 0.2464], ["H", 0.1667, 0.1667, 0.2464], ["H", 0.3333, 0.5, 0.2464], ["H", 0.5, 0.8333, 0.2464], ["H", 0.6667, 0.6667, 0.2464], ["H", 0.6667, 0.1667, 0.2464], ["H", 0.8333, 0.5, 0.2464], ["H", 0.0, 0.8333, 0.2464], ["H", 1.0, 0.3333, 0.2464], ["O", 0.1541, 0.4737, 0.7867], ["La", 0.3708, 0.5636, 0.7655], ["O", 0.8432, 0.2079, 0.6128], ["La", 0.2934, 0.9579, 0.646], ["O", 0.6492, 0.0366, 0.7], ["La", 0.8334, 0.8023, 0.6386], ["O", 0.9182, 0.8789, 0.9144], ["O", 0.4969, 0.5806, 0.7266], ["O", 0.1788, 0.3304, 0.9632], ["O", 0.6146, 0.9125, 0.907], ["O", 0.3197, 0.1443, 0.6125], ["O", 0.9899, 0.9738, 0.6094], ["La", 0.6943, 0.8104, 0.8019], ["O", 0.6211, 0.8003, 0.8481], ["O", 0.6709, 0.8539, 0.6145], ["O", 0.1358, 0.9822, 0.752], ["La", 0.957, 0.2628, 0.8035], ["La", 0.8929, 0.4408, 0.6306], ["O", 0.2975, 0.5326, 0.8523], ["O", 0.9239, 0.2669, 0.7442], ["O", 0.4835, 0.524, 0.6687], ["Sc", 0.8862, 0.6037, 0.8165], ["O", 0.0933, 0.805, 0.9642], ["O", 0.9674, 0.1997, 0.848], ["O", 0.7388, 0.0473, 0.796], ["La", 0.1087, 0.9562, 0.8075], ["O", 0.4277, 0.799, 0.7863], ["O", 0.0662, 0.9102, 0.6613], ["La", 0.4127, 0.7535, 0.8818], ["O", 0.5113, 0.114, 0.6608], ["O", 0.673, 0.527, 0.9121], ["O", 0.8829, 0.4355, 0.8003], ["O", 0.8668, 0.0379, 0.6634], ["Sc", 0.1311, 0.1578, 0.7535], ["La", 0.7634, 0.506, 0.7023], ["Sc", 0.204, 0.7161, 0.6988], ["O", 0.7847, 0.8198, 0.9713], ["O", 0.8187, 0.2448, 0.8991], ["La", 0.1047, 0.1491, 0.6417], ["O", 0.0466, 0.691, 0.842], ["La", 0.1811, 0.4867, 0.9347], ["La", 0.6649, 0.0407, 0.64], ["O", 0.5303, 0.2984, 0.7112], ["O", 0.4934, 0.1668, 0.9136], ["O", 0.6811, 0.3537, 0.9603], ["O", 0.1614, 0.0314, 0.8563], ["La", 0.8752, 0.5909, 0.9444], ["O", 0.6239, 0.1574, 0.8532], ["La", 0.2898, 0.8876, 0.7561], ["La", 0.027, 0.7992, 0.8812], ["La", 0.3068, 0.5419, 0.6389], ["O", 0.3129, 0.6812, 0.9604], ["O", 0.257, 0.8682, 0.8977], ["La", 0.005, 0.8989, 0.7074], ["O", 0.1629, 0.2474, 0.9109], ["O", 0.4858, 0.5109, 0.6116], ["O", 0.5136, 0.9967, 0.9641], ["La", 0.0367, 0.0818, 0.9425], ["O", 0.3076, 0.2017, 0.6662], ["O", 0.0114, 0.6705, 0.7128], ["O", 0.7681, 0.8854, 0.7338], ["O", 0.7572, 0.4661, 0.7472], ["La", 0.61, 0.7576, 0.6996], ["O", 0.286, 0.132, 0.9599], ["O", 0.9526, 0.5798, 0.9042], ["O", 0.3777, 0.8691, 0.845], ["O", 0.8763, 0.7787, 0.8083], ["La", 0.9394, 0.2317, 0.6941], ["O", 0.1854, 0.3356, 0.6118], ["La", 0.997, 0.5223, 0.7565], ["O", 0.9955, 0.4827, 0.9616], ["O", 0.0984, 0.5458, 0.6072], ["La", 0.524, 0.0172, 0.8123], ["La", 0.6514, 0.7317, 0.9291], ["O", 0.3461, 0.0434, 0.7965], ["La", 0.3113, 0.9336, 0.9423], ["O", 0.79, 0.721, 0.6862], ["La", 0.4961, 0.3392, 0.6381], ["La", 0.5307, 0.5442, 0.849], ["La", 0.4466, 0.352, 0.9281], ["La", 0.5332, 0.3068, 0.7588], ["O", 0.8487, 0.3824, 0.676], ["O", 0.4262, 0.3211, 0.8709], ["O", 0.4218, 0.5835, 0.9091], ["La", 0.7394, 0.3944, 0.8809], ["O", 0.5287, 0.5308, 0.9619], ["O", 0.6697, 0.3308, 0.6119], ["O", 0.4574, 0.9535, 0.6117], ["O", 0.7386, 0.5314, 0.846], ["Sc", 0.5041, 0.0988, 0.702], ["La", 0.3376, 0.3572, 0.7009], ["La", 0.1847, 0.269, 0.8654], ["O", 0.8582, 0.6393, 0.613], ["O", 0.2493, 0.6578, 0.7337], ["La", 0.391, 0.0837, 0.8708], ["O", 0.1545, 0.372, 0.6708], ["O", 0.2885, 0.7227, 0.6625], ["La", 0.6976, 0.1652, 0.9387], ["O", 0.5282, 0.5758, 0.8012], ["O", 0.0857, 0.1511, 0.7133], ["O", 0.3249, 0.3179, 0.7527], ["O", 0.0599, 0.1275, 0.7918], ["La", 0.2188, 0.6573, 0.8203], ["O", 0.5225, 0.0941, 0.7467], ["La", 0.7586, 0.0601, 0.8703], ["O", 0.3048, 0.925, 0.7041], ["O", 0.1, 0.7249, 0.7854], ["O", 0.8662, 0.1341, 0.9634], ["La", 0.7201, 0.0546, 0.7467]]}, "definitions": "The barrier for holes is the channel's valence edge less the insulator's, and that for electrons is the insulator's conduction edge less the channel's. By our own rule, the glass's valence edge passes over one filled level for every 20 anions, which in oxides usually puts it 0.2 to 0.7 eV under the highest, and with nitrogen can put it further. Its conduction edge passes over up to as many empty levels that are spread over fewer than ten atoms.", "run_times": ["r²SCAN and HSE06 on the channel's crystal (4 atoms): 11 s on 16 vCPUs (Intel Xeon).", "melt, quench and vibrations of the glass with PET-MAD, 6 runs (95 atoms): 1,626 to 1,825 s each on 4 vCPUs (AMD EPYC).", "r²SCAN relaxation of the glass in the DFT code, 6 runs (95 atoms): 167 to 710 s each on 16 vCPUs (AMD EPYC, Intel Xeon).", "levels of the glass in the DFT code, once with HSE06 and twice with dielectric-dependent PBE0, 6 runs (95 atoms): 281 to 521 s each on 16 vCPUs (AMD EPYC).", "melt and quench of the insulator on the channel with PET-MAD, 10 runs (277 atoms): 758 to 1,198 s each on 16 vCPUs (AMD EPYC, Intel Xeon).", "r²SCAN relaxation of the stack in the DFT code, 10 runs (367 atoms): 525 to 1,935 s each on 16 vCPUs (Intel Xeon)."]}